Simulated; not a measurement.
{"property": "migration barrier of a dopant or an impurity", "host": "ZnS", "host_structure": "zinc-blende", "guest": "Ni", "defect": "interstitial Ni", "charge": 0, "unpaired_electrons": 0, "choice_of_charge": "A rough first look in r²SCAN tried the charges +2, +1 and 0. This one was taken as the lowest of those over part of the gap. It needn't be the stable one at a given Fermi level.", "definition": "The highest point of the lowest path that was found on which the guest can travel without end in at least one direction, counted from the defect's lowest form (a form is a relaxed local minimum), at a fixed charge and spin. As for diffusion in equilibrium, the path needn't pass through that form, though a guest that starts there has to get out of it first. The guest may take a host atom's site while that atom stays beside it (within 3.3 Å for the lowest form, unless the path has a lower one, and about 4.7 Å on the way, or 0.3 Å more in the larger cell). It leaves out the energy to form the defect, and any trapping at others.", "method": "Plane-wave PAW DFT in our DFT code, on the host's r²SCAN lattice, with the supercell fixed and all atoms free. Forms were relaxed from many starts and joined by climbing-image elastic bands, in r²SCAN at 420 eV, in 64 sites with 2×2×2 k-points. The search then went on from its low forms and hops in 216 sites with one mean-value k-point. In all it took 52 relaxations and 26 bands in r²SCAN. r²SCAN's barrier is from single points on the deciding structures, at 520 eV with 2×2×2 k-points. HSE06's adds to each of those the change from r²SCAN to HSE06 in the 64-site cell, where both relaxed the forms and the bands. HSE06 had no search of its own. The barrier has no spin polarisation. Single points at 420 eV, with the searches' k-points, then tested the lowest form and the highest saddle against r²SCAN's triplet and, if that lay under 2.5 eV above, against a start with opposite spins. Warnings about magnetism can come from those. There is no zero-point, thermal, spin–orbit or added dispersion term.", "known_errors": "Against measured barriers of interstitials, r²SCAN missed 13 in covalent semiconductors, mostly silicon, by 0.11 eV on average (at worst 0.75 too low); 5 of H, Li and He in TiO₂, SnO₂ and In₂O₃ by 0.42 eV on average (at worst 1.15 too low); and 10 loosely measured ones, most in nitrides, by 0.43 eV on average (at worst 1.15 too low). HSE06 did about as well. None was of a halogen or in HfO₂, ZrO₂ or Al₂O₃, and a measured barrier can include trapping or be along a harder direction. The search can miss a lower form or path. A second one, with other random starts and twice the effort, moved 3 of 97 barriers by over 0.1 eV. VASP, on the same structures, came within 0.02 eV of 18 r²SCAN barriers of closed-shell defects in hosts with a gap, on average, and 0.11 at worst.", "migration_barrier_eV": {"r2SCAN": 0.69, "HSE06": 0.72}, "r2SCAN_barrier_is_for_travel": "in all three dimensions", "directions": {"about": "These are r²SCAN's as relaxed, and those by extent count from form A. Directions and planes are in the conventional cell, and stand for their equivalents, which together may span more dimensions than one path does. All but the lowest had a lighter search, and so are upper bounds.", "r2SCAN_barriers_by_extent_of_travel_eV": {"in all three dimensions": 0.69}}, "path": {"about": "Structures and energies here are r²SCAN's as relaxed, before the final single points, and energies count from form A. A letter stands for all of a form's copies by symmetry, and a hop may be taken either way. Up to five of the lowest forms are listed, with those on the path. Other atoms than those named may lie well off their sites.", "forms": {"A": {"r2SCAN_energy_eV": 0.0, "is": "Ni between the sites. Nearest to the guest are 3 S at 2.24 to 2.25 Å and 3 Zn at 2.42 to 2.44 Å."}, "B": {"r2SCAN_energy_eV": 0.69, "is": "Ni between the sites. Nearest to the guest are 1 Zn at 2.18 Å, 3 S at 2.29 to 2.33 Å and 3 Zn at 2.62 to 2.65 Å."}}, "hops": [{"hop": 1, "between": ["A", "A"], "largest_moves": "Ni by 2.6 Å", "r2SCAN_energies_along_it_eV": [0.01, 0.12, 0.46, 0.69, 0.69, 0.3, 0.07, 0.0], "is_the_highest": true}, {"hop": 2, "between": ["A", "A"], "largest_moves": "Ni by 1.2 Å", "r2SCAN_energies_along_it_eV": [0.01, 0.07, 0.08, 0.04, 0.0]}], "a_sequence_of_hops_that_repeats": [1, 2], "at_the_highest_saddle": "Nearest to the guest are 1 Zn at 2.19 Å, 3 S at 2.29 to 2.36 Å and 3 Zn at 2.61 to 2.67 Å."}, "r2SCAN_as_relaxed_by_sites_in_the_supercell_eV": {"64": 0.68, "216": 0.69, "64, for the larger cell's form and saddle": 0.68}, "structures": {"about": "The cells are the host's r²SCAN ones. The atoms are those within 4.5 Å of the guest, in Å from it, as r²SCAN relaxed them. The saddle needn't lie beside the lowest form.", "space_group": "F-43m (216)", "conventional_cell_ang": [[5.389, 0.0, 0.0], [0.0, 5.389, 0.0], [0.0, 0.0, 5.389]], "supercell_ang": [[0.0, -16.167, 0.0], [-16.167, 0.0, 0.0], [0.0, 0.0, -16.167]], "lowest_form": ["Ni 0.00 0.00 0.00", "S -0.92 -0.92 -1.82", "S 1.83 -0.92 0.94", "S -0.92 1.83 0.94", "Zn 0.41 -2.35 -0.40", "Zn -2.35 0.42 -0.40", "Zn 0.42 0.42 2.37", "S 1.80 1.80 -1.78", "Zn 0.44 0.44 -3.13", "Zn 3.14 0.44 -0.42", "Zn 0.44 3.14 -0.42", "S -0.94 -3.66 0.95", "S -3.66 -0.94 0.95", "S -0.94 -0.94 3.67", "Zn -2.26 -2.26 2.28", "S 1.78 -3.63 -1.76", "S -3.63 1.78 -1.76", "S 1.78 1.78 3.64"], "highest_saddle": ["Ni 0.00 0.00 0.00", "Zn -1.33 -1.23 1.23", "S 0.33 0.41 2.23", "S 0.33 -2.23 -0.41", "S -2.29 0.40 -0.40", "Zn 1.71 1.78 0.87", "Zn 1.71 -0.87 -1.78", "Zn -0.93 1.77 -1.77", "S 3.11 0.45 -0.45", "S 0.38 3.19 -0.45", "S 0.38 0.45 -3.19", "Zn 1.70 -0.90 3.58", "Zn 1.70 -3.58 0.90", "Zn -0.98 1.78 3.58", "Zn -0.98 -3.58 -1.78", "Zn -3.66 1.77 0.90", "Zn -3.66 -0.90 -1.77", "S -2.56 -2.48 2.48", "S 3.06 -2.26 2.26"]}, "warnings_in_any_run_including_those_set_aside": {"cutoff_below_recommended": "The cutoff of 420 eV is below the recommended 500 eV.", "barrier_in_doubt": "The path is highest at an end point, so it has no barrier, to the accuracy of force_tolerance.", "lost_moment": "An atom or the cell lost its initial magnetic moment."}, "run_times": ["a first look at one charge, with several r²SCAN relaxations side by side, in our DFT code (65 atoms): 889 s on 16 vCPUs (AMD EPYC).", "a stretch of the search, which is many r²SCAN relaxations and elastic bands, in our DFT code, 2 runs (65 to 217 atoms): 2,474 to 5,602 s each on 16 vCPUs (AMD EPYC).", "r²SCAN single point, in our DFT code, 2 runs (65 atoms): 81 to 143 s each on 16 vCPUs (AMD EPYC).", "r²SCAN single point, at the higher cutoff and on the finer mesh, in our DFT code, 2 runs (217 atoms): 355 to 367 s each on 16 vCPUs (AMD EPYC).", "relaxations in r²SCAN and then in HSE06, in our DFT code (65 atoms): 183 s on 16 vCPUs (AMD EPYC).", "elastic bands in r²SCAN and then in HSE06, with their ends' relaxations, in our DFT code (65 atoms): 885 s on 16 vCPUs (AMD EPYC).", "HSE06 single point, in our DFT code (65 atoms): 164 s on 16 vCPUs (AMD EPYC).", "r²SCAN single points that test a closed shell against spin-polarised states, in our DFT code (217 atoms): 1,092 s on 16 vCPUs (AMD EPYC).", "r²SCAN and HSE06 single points that test a closed shell against spin-polarised states, in our DFT code, 2 runs (65 atoms): 980 to 983 s each on 16 vCPUs (AMD EPYC)."]}